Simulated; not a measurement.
{"series": "Core levels of the products of the adsorption of XeF2 on the hydroxylated (100) faces of Si and Ge", "what_changes": "the share of Ge", "about": "These values are gathered from the members' own records, and the series may have further members that aren't given here. A pair of members is compared in the methods that have both. The methods disagree on it if two put it in opposite orders, each by more than any stated margin, and it's otherwise too close to tell if one is within that margin. Signs are counted likewise. A percentage is null where the mean size is within the margin. Agreement between methods doesn't show that they're right.", "quantities": [{"quantity": "F 1s binding energy from the clean face's vacuum level, in eV", "methods_and_checks": ["Plane-wave PAW DFT in VASP 6.6.1, as the difference of total energies with and without a core hole, corrected on a surface for the hole's periodic images. Each functional takes the same structure, which r²SCAN+rVV10 in our DFT code relaxed, mostly from a learned potential's proposal. Each element's binding energies are tied to one measured line, so the functionals' agreement on their size shows little, and it's their changes between members that test them. The runs have a frozen core, and on our test molecules r²SCAN's 2p shifts of Al, Si, P and S were on average 6 to 7% larger than all-electron PySCF's, by up to 0.6 eV, and some metals' were off by as large a share or more. A small shift whose initial- and final-state parts nearly cancel can be off by a larger one. A member with unlike atoms of an element gives the sort that its note names. Unless the quantity names an element, that atom can be of another element from one member to the next, as the one that binds comes first. Outside metals each face has its own zero, its vacuum level, so a change of binding energy between faces includes that of their potentials, and spectra wouldn't show it as it stands. Members can differ in their site and coverage, and their own records have the known errors."], "members": [{"member": "Si(100)-(2×1), with one OH and one H on each dimer, and every OH on the same side of the row", "note": "1s of F, bonded to Si of the surface; its sort is unchecked against measurements", "r²SCAN": 690.01, "HSE06": 689.94, "PBEsol": 689.96}, {"member": "Si₀.₅Ge₀.₅(100), with OH on each dimer's Si and H on its Ge, on alternate sides of the row", "note": "1s of F, bonded to Ge of the surface; its sort is unchecked against measurements", "r²SCAN": 688.94, "HSE06": 688.87, "PBEsol": 688.93}, {"member": "Ge(100)-(2×1), with one OH and one H on each dimer, and every OH on the same side of the row", "note": "1s of F, bonded to Ge of the surface; the mean of 1 at 688.96 and 1 at 689.32 in r²SCAN; its sort is unchecked against measurements", "r²SCAN": 689.14, "HSE06": 689.08, "PBEsol": 689.1}], "agreement": {"margin": 0.1, "all methods": {"on_each_member's_sign": {"agree": 3, "disagree": 0}, "on_each_pair's_order": {"agree": 3, "disagree": 0}}, "HSE06 against r²SCAN": {"on_each_member's_sign": {"agree": 3, "disagree": 0}, "on_each_pair's_order": {"agree": 3, "disagree": 0}, "mean_difference": -0.0667, "mean_absolute_difference_as_percent_of_the_mean_size": 0.0, "mean_absolute_difference_in_changes_between_members_as_percent_of_their_mean_size": 0.9}, "PBEsol against r²SCAN": {"on_each_member's_sign": {"agree": 3, "disagree": 0}, "on_each_pair's_order": {"agree": 3, "disagree": 0}, "mean_difference": -0.0333, "mean_absolute_difference_as_percent_of_the_mean_size": 0.0, "mean_absolute_difference_in_changes_between_members_as_percent_of_their_mean_size": 3.7}}}, {"quantity": "shift from free XeF2's F bonded to Xe, in eV", "methods_and_checks": ["Plane-wave PAW DFT in VASP 6.6.1, as the difference of total energies with and without a core hole, corrected on a surface for the hole's periodic images. Each functional takes the same structure, which r²SCAN+rVV10 in our DFT code relaxed, mostly from a learned potential's proposal. Each element's binding energies are tied to one measured line, so the functionals' agreement on their size shows little, and it's their changes between members that test them. The runs have a frozen core, and on our test molecules r²SCAN's 2p shifts of Al, Si, P and S were on average 6 to 7% larger than all-electron PySCF's, by up to 0.6 eV, and some metals' were off by as large a share or more. A small shift whose initial- and final-state parts nearly cancel can be off by a larger one. A member with unlike atoms of an element gives the sort that its note names. Unless the quantity names an element, that atom can be of another element from one member to the next, as the one that binds comes first. Outside metals each face has its own zero, its vacuum level, so a change of binding energy between faces includes that of their potentials, and spectra wouldn't show it as it stands. Members can differ in their site and coverage, and their own records have the known errors."], "members": [{"member": "Si(100)-(2×1), with one OH and one H on each dimer, and every OH on the same side of the row", "note": "1s of F, bonded to Si of the surface; counted from free XeF2's F bonded to Xe; its sort is unchecked against measurements", "r²SCAN": -1.33, "HSE06": -1.28, "PBEsol": -1.5}, {"member": "Si₀.₅Ge₀.₅(100), with OH on each dimer's Si and H on its Ge, on alternate sides of the row", "note": "1s of F, bonded to Ge of the surface; counted from free XeF2's F bonded to Xe; its sort is unchecked against measurements", "r²SCAN": -2.4, "HSE06": -2.35, "PBEsol": -2.53}, {"member": "Ge(100)-(2×1), with one OH and one H on each dimer, and every OH on the same side of the row", "note": "1s of F, bonded to Ge of the surface; the mean of 1 at -2.38 and 1 at -2.03 in r²SCAN; counted from free XeF2's F bonded to Xe; its sort is unchecked against measurements", "r²SCAN": -2.21, "HSE06": -2.14, "PBEsol": -2.36}], "agreement": {"margin": 0.1, "all methods": {"on_each_member's_sign": {"agree": 3, "disagree": 0}, "on_each_pair's_order": {"agree": 3, "disagree": 0}}, "HSE06 against r²SCAN": {"on_each_member's_sign": {"agree": 3, "disagree": 0}, "on_each_pair's_order": {"agree": 3, "disagree": 0}, "mean_difference": 0.0567, "mean_absolute_difference_as_percent_of_the_mean_size": 2.9, "mean_absolute_difference_in_changes_between_members_as_percent_of_their_mean_size": 1.9}, "PBEsol against r²SCAN": {"on_each_member's_sign": {"agree": 3, "disagree": 0}, "on_each_pair's_order": {"agree": 3, "disagree": 0}, "mean_difference": -0.15, "mean_absolute_difference_as_percent_of_the_mean_size": 7.6, "mean_absolute_difference_in_changes_between_members_as_percent_of_their_mean_size": 3.7}}}, {"quantity": "Xe 3d5/2 binding energy from the clean face's vacuum level, in eV", "methods_and_checks": ["Plane-wave PAW DFT in VASP 6.6.1, as the difference of total energies with and without a core hole, corrected on a surface for the hole's periodic images. Each functional takes the same structure, which r²SCAN+rVV10 in our DFT code relaxed, mostly from a learned potential's proposal. Each element's binding energies are tied to one measured line, so the functionals' agreement on their size shows little, and it's their changes between members that test them. The runs have a frozen core, and on our test molecules r²SCAN's 2p shifts of Al, Si, P and S were on average 6 to 7% larger than all-electron PySCF's, by up to 0.6 eV, and some metals' were off by as large a share or more. A small shift whose initial- and final-state parts nearly cancel can be off by a larger one. A member with unlike atoms of an element gives the sort that its note names. Unless the quantity names an element, that atom can be of another element from one member to the next, as the one that binds comes first. Outside metals each face has its own zero, its vacuum level, so a change of binding energy between faces includes that of their potentials, and spectra wouldn't show it as it stands. Members can differ in their site and coverage, and their own records have the known errors."], "members": [{"member": "Si(100)-(2×1), with one OH and one H on each dimer, and every OH on the same side of the row", "note": "3d5/2 of Xe (which has no bond to the surface); its sort is unchecked against measurements", "r²SCAN": 674.86, "HSE06": 674.85, "PBEsol": 674.83}, {"member": "Si₀.₅Ge₀.₅(100), with OH on each dimer's Si and H on its Ge, on alternate sides of the row", "note": "3d5/2 of Xe (which has no bond to the surface); its sort is unchecked against measurements", "r²SCAN": 675.35, "HSE06": 675.34, "PBEsol": 675.32}, {"member": "Ge(100)-(2×1), with one OH and one H on each dimer, and every OH on the same side of the row", "note": "3d5/2 of Xe (which has no bond to the surface); its sort is unchecked against measurements", "r²SCAN": 675.09, "HSE06": 675.09, "PBEsol": 675.04}], "agreement": {"margin": 0.1, "all methods": {"on_each_member's_sign": {"agree": 3, "disagree": 0}, "on_each_pair's_order": {"agree": 3, "disagree": 0}}, "HSE06 against r²SCAN": {"on_each_member's_sign": {"agree": 3, "disagree": 0}, "on_each_pair's_order": {"agree": 3, "disagree": 0}, "mean_difference": -0.00667, "mean_absolute_difference_as_percent_of_the_mean_size": 0.0, "mean_absolute_difference_in_changes_between_members_as_percent_of_their_mean_size": 2.0}, "PBEsol against r²SCAN": {"on_each_member's_sign": {"agree": 3, "disagree": 0}, "on_each_pair's_order": {"agree": 3, "disagree": 0}, "mean_difference": -0.0367, "mean_absolute_difference_as_percent_of_the_mean_size": 0.0, "mean_absolute_difference_in_changes_between_members_as_percent_of_their_mean_size": 4.1}}}, {"quantity": "shift from free XeF2's Xe bonded to 2 F, in eV", "methods_and_checks": ["Plane-wave PAW DFT in VASP 6.6.1, as the difference of total energies with and without a core hole, corrected on a surface for the hole's periodic images. Each functional takes the same structure, which r²SCAN+rVV10 in our DFT code relaxed, mostly from a learned potential's proposal. Each element's binding energies are tied to one measured line, so the functionals' agreement on their size shows little, and it's their changes between members that test them. The runs have a frozen core, and on our test molecules r²SCAN's 2p shifts of Al, Si, P and S were on average 6 to 7% larger than all-electron PySCF's, by up to 0.6 eV, and some metals' were off by as large a share or more. A small shift whose initial- and final-state parts nearly cancel can be off by a larger one. A member with unlike atoms of an element gives the sort that its note names. Unless the quantity names an element, that atom can be of another element from one member to the next, as the one that binds comes first. Outside metals each face has its own zero, its vacuum level, so a change of binding energy between faces includes that of their potentials, and spectra wouldn't show it as it stands. Members can differ in their site and coverage, and their own records have the known errors."], "members": [{"member": "Si(100)-(2×1), with one OH and one H on each dimer, and every OH on the same side of the row", "note": "3d5/2 of Xe (which has no bond to the surface); counted from free XeF2's Xe bonded to 2 F; its sort is unchecked against measurements", "r²SCAN": -4.75, "HSE06": -4.98, "PBEsol": -4.65}, {"member": "Si₀.₅Ge₀.₅(100), with OH on each dimer's Si and H on its Ge, on alternate sides of the row", "note": "3d5/2 of Xe (which has no bond to the surface); counted from free XeF2's Xe bonded to 2 F; its sort is unchecked against measurements", "r²SCAN": -4.27, "HSE06": -4.49, "PBEsol": -4.16}, {"member": "Ge(100)-(2×1), with one OH and one H on each dimer, and every OH on the same side of the row", "note": "3d5/2 of Xe (which has no bond to the surface); counted from free XeF2's Xe bonded to 2 F; its sort is unchecked against measurements", "r²SCAN": -4.52, "HSE06": -4.74, "PBEsol": -4.44}], "agreement": {"margin": 0.1, "all methods": {"on_each_member's_sign": {"agree": 3, "disagree": 0}, "on_each_pair's_order": {"agree": 3, "disagree": 0}}, "HSE06 against r²SCAN": {"on_each_member's_sign": {"agree": 3, "disagree": 0}, "on_each_pair's_order": {"agree": 3, "disagree": 0}, "mean_difference": -0.223, "mean_absolute_difference_as_percent_of_the_mean_size": 4.9, "mean_absolute_difference_in_changes_between_members_as_percent_of_their_mean_size": 2.1}, "PBEsol against r²SCAN": {"on_each_member's_sign": {"agree": 3, "disagree": 0}, "on_each_pair's_order": {"agree": 3, "disagree": 0}, "mean_difference": 0.0967, "mean_absolute_difference_as_percent_of_the_mean_size": 2.1, "mean_absolute_difference_in_changes_between_members_as_percent_of_their_mean_size": 6.3}}}, {"quantity": "shift from the substrate's own line, of a surface atom that the species has changed, in eV", "methods_and_checks": ["Plane-wave PAW DFT in VASP 6.6.1, as the difference of total energies with and without a core hole, corrected on a surface for the hole's periodic images. Each functional takes the same structure, which r²SCAN+rVV10 in our DFT code relaxed, mostly from a learned potential's proposal. Each element's binding energies are tied to one measured line, so the functionals' agreement on their size shows little, and it's their changes between members that test them. The runs have a frozen core, and on our test molecules r²SCAN's 2p shifts of Al, Si, P and S were on average 6 to 7% larger than all-electron PySCF's, by up to 0.6 eV, and some metals' were off by as large a share or more. A small shift whose initial- and final-state parts nearly cancel can be off by a larger one. A member with unlike atoms of an element gives the sort that its note names. Unless the quantity names an element, that atom can be of another element from one member to the next, as the one that binds comes first. Outside metals each face has its own zero, its vacuum level, so a change of binding energy between faces includes that of their potentials, and spectra wouldn't show it as it stands. Members can differ in their site and coverage, and their own records have the known errors."], "members": [{"member": "Si(100)-(2×1), with one OH and one H on each dimer, and every OH on the same side of the row", "note": "2p3/2 of surface Si bonded to O and 2 Si, and to F of the species; its sort is unchecked against measurements", "r²SCAN": 2.08, "HSE06": 2.06, "PBEsol": 1.86}, {"member": "Si₀.₅Ge₀.₅(100), with OH on each dimer's Si and H on its Ge, on alternate sides of the row", "note": "2p3/2 of surface Si bonded to O, Si and Ge, and to F of the species; its sort is unchecked against measurements", "r²SCAN": 1.9, "HSE06": 1.89, "PBEsol": 1.69}, {"member": "Ge(100)-(2×1), with one OH and one H on each dimer, and every OH on the same side of the row", "note": "3d5/2 of surface Ge bonded to O and 2 Ge, and to F of the species; its sort is unchecked against measurements", "r²SCAN": 1.32, "HSE06": 1.36, "PBEsol": 1.2}], "agreement": {"margin": 0.1, "all methods": {"on_each_member's_sign": {"agree": 3, "disagree": 0}, "on_each_pair's_order": {"agree": 3, "disagree": 0}}, "HSE06 against r²SCAN": {"on_each_member's_sign": {"agree": 3, "disagree": 0}, "on_each_pair's_order": {"agree": 3, "disagree": 0}, "mean_difference": 0.00333, "mean_absolute_difference_as_percent_of_the_mean_size": 1.3, "mean_absolute_difference_in_changes_between_members_as_percent_of_their_mean_size": 7.9}, "PBEsol against r²SCAN": {"on_each_member's_sign": {"agree": 3, "disagree": 0}, "on_each_pair's_order": {"agree": 3, "disagree": 0}, "mean_difference": -0.183, "mean_absolute_difference_as_percent_of_the_mean_size": 10.4, "mean_absolute_difference_in_changes_between_members_as_percent_of_their_mean_size": 13.2}}}]}